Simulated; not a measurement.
{"formula": "Ba3Rh7P2", "space_group": "R-3m", "property": "electric field gradients and quadrupole couplings", "method": {"name": "r²SCAN", "program": "dft", "known_error": "In our tests on 74 crystals, 83 quadrupole couplings of various elements lay typically 10% from the measured ones, and within 25% four times in five, though small ones can be far off."}, "notes": ["The gradients are for atoms at rest. Vzz is the tensor's principal value of largest size. A coupling is the size of eQVzz/h, for the isotope's tabulated quadrupole moment Q (Stone, IAEA, INDC(NDS)-0833, 2021). A site's number counts its element's sites in the structure's order."], "caution": "Some of these results are doubtful; see the notes after them.", "structure": {"cell": {"a": 5.84, "c": 23.48}, "sites": [["Ba", "3a", 0, 0, 0], ["Ba", "6c", 0, 0, 0.1439], ["Rh", "3b", 0, 0, 0.5], ["Rh", "18h", 0.1575, 0.8425, 0.3993], ["P", "6c", 0, 0, 0.3278]], "relaxed_in": "r²SCAN", "starting_structure": "a guess, made by putting other elements into another crystal's structure, and relaxing or resizing it with learned potentials"}, "values": {"sites": {"Ba1": {"Vzz_1e21_V_per_m2": 24.5, "asymmetry": 0.0, "Vzz_axis": "along c (towards a neighbouring Ba)", "isotope": "137Ba", "quadrupole_coupling_size_MHz": 140, "highest_NQR_line_MHz": 69.9}, "Ba2": {"Vzz_1e21_V_per_m2": -0.81, "asymmetry": 0.0, "Vzz_axis": "along c (towards a neighbouring Ba)", "isotope": "137Ba", "quadrupole_coupling_size_MHz": 4.62, "highest_NQR_line_MHz": 2.31}, "Rh1": {"Vzz_1e21_V_per_m2": -9.72, "asymmetry": 0.0}, "Rh2": {"Vzz_1e21_V_per_m2": -4.24, "asymmetry": 0.29}, "P": {"Vzz_1e21_V_per_m2": -1.05, "asymmetry": 0.0}}}, "ground_state": {"method": "r²SCAN", "program": "dft", "energy_above_hull_meV_per_atom": 0, "magnetic_order": "none"}, "notes_on_the_results": {"notes": ["At Rh1, Rh2 and P, a coarser mesh of k-points may change the gradient by up to a quarter, or by 0.04 × 10²¹ V/m² where it is small."]}, "run_times": {"this_property": ["r²SCAN single point with electric field gradients (12 atoms, 1,024 k-points): 13 s on 16 vCPUs (AMD EPYC).", "r²SCAN single point with electric field gradients (12 atoms, 500 k-points): 25 s on 4 vCPUs (AMD EPYC).", "Together these used 5.1 vCPU-minutes."]}}